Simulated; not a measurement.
{"formula": "Ba2CoMoO6", "space_group": "Fm-3m", "property": "surface energy and band edges", "of": {"face": "(1 1 0)", "termination": "2 O, with Ba2CoMoO2 at 1.36 Å beneath it as cut"}, "method": {"name": "r²SCAN+U (U = 2.3 eV on Co and 2.7 eV on Mo) on a slab, with HSE06 for the band edges that are marked so", "program": "dft", "known_error": "Magnets with a gap are untested, and on ten faces of other crystals ionisation energies were on average 0.8 eV too low in r²SCAN and 0.4 eV off in HSE06, and up to 1.7 and 1.1 too low. No slab in those tests had a U."}, "notes": ["The slab was started in the crystal's magnetic order, and no other was tried at the face.", "The band edges are the crystal's own, and leave out the face's states in the gap.", "The moments are sizes, for each element's outermost atoms, however deep those lie. Each is within a sphere whose radius is about 0.4 of its atom's shortest bond, so a change in that bond at the face changes the value by that alone.", "The cut parts a slightly buckled plane of atoms, and a face that ends in the whole plane can have very different values.", "The cut breaks 25.8 Ba–O (2.87 to 2.88 Å) and 8.6 Co–O (2.13 Å) bonds per nm², for the two new faces together.", "The slab is bare and stoichiometric. A learned potential (PET-OMat) chose its cut and starting positions, from which r²SCAN+U relaxed it, with its middle held. A reconstruction may have been missed.", "The remaining notes are on the crystal's structure and ground state.", "In our tests on oxides, the gap in r²SCAN with a U missed measured ones by 0.5 eV on average, and was about as often too wide as too narrow.", "r²SCAN+U can choose the wrong magnetic order, or give one to a crystal that really has none."], "caution": "Some of these results are doubtful; see the notes after them.", "structure": {"cell": {"a": 8.104}, "sites": [["Ba", "8c", 0.25, 0.25, 0.25], ["Co", "4a", 0, 0, 0], ["Mo", "4b", 0.5, 0.5, 0.5], ["O", "24e", 0.2623, 0, 0]], "relaxed_in": "r²SCAN+U (U = 2.3 eV on Co and 2.7 eV on Mo)", "starting_structure": "a measured one from the Crystallography Open Database", "slab": {"atoms": 120, "thickness_A": 17.2, "surface_cell": {"a": 9.92, "b": 9.94, "gamma": 70.6}}}, "values": {"surface_energy_J_per_m2": 0.97, "ionisation_energy_eV": 5.8, "electron_affinity_eV": 3.61, "ionisation_energy_hse06_eV": 6.22, "electron_affinity_hse06_eV": 3.45, "gap_at_face_eV": 1.94, "filled_surface_states_above_valence_top_eV": 0.25, "tensile_surface_stress_averaged_over_directions_N_per_m": 0.5, "outer_atoms_move_out_from_slab_middle_A": {"O": -0.09}, "moment_within_spheres_of_topmost_atoms_μB": {"Co": 2.45}, "their_moment_within_spheres_in_the_crystal_μB": {"Co": 2.64}}, "ground_state": {"method": "r²SCAN+U", "program": "dft", "energy_above_hull_meV_per_atom": 0, "magnetic_order": "antiferromagnetic"}, "notes_on_the_results": {"notes": ["In HSE06 the crystal and the slab may have their open shells in different states, so its band edges are less sure.", "In the slab's middle, the orbitals that have a U started from the crystal's own filling. Near its faces they went on from a thinner slab's, which had started from that too. The free atoms were slightly shaken. Some or all of the outer Co ions ended in another filling than the crystal's. The outer ions' other fillings weren't searched, and one may lie lower."]}, "run_times": {"this_property": ["The learned potential PET-OMat, first guess at the structure, which DFT may not use (20 atoms): 8 s on 4 vCPUs (Intel Xeon).", "The learned potential PET-OMat, screening and relaxations of candidate slabs, 4 runs: from 81 s (at most 96 atoms, 1 face) to 4.0 min (at most 200 atoms, 2 faces) on 16 vCPUs, summing to 9.9 min.", "r²SCAN+U relaxation in a fixed cell, 11 runs (spin-polarised): from 59 s (20 atoms, 48 k-points, 6 steps) to 15 min (120 atoms, 6 k-points, cell with vacuum, 8 steps) on 16 vCPUs (AMD EPYC), summing to 69 min.", "r²SCAN+U single point, 14 runs (spin-polarised): from 16 s (20 atoms, 81 k-points) to 6.7 min (120 atoms, 9 k-points, cell with vacuum) on 16 vCPUs (AMD EPYC), summing to 37 min.", "r²SCAN+U single point (20 atoms, 48 k-points, spin-polarised): 39 s on 4 vCPUs (AMD EPYC).", "r²SCAN+U single point with band energies, 4 runs (spin-polarised, cell with vacuum): from 8.1 min (100 atoms, 8 k-points, bands at 22 k-points) to 19 min (120 atoms, 12 k-points, bands at 22 k-points) on 16 vCPUs (AMD EPYC), summing to 46 min.", "r²SCAN+U single point with band energies (20 atoms, 30 k-points, bands at 1 k-point, spin-polarised): 24 s on 4 vCPUs (AMD EPYC).", "HSE06 single point with band energies (20 atoms, 30 k-points, bands at 3 k-points, spin-polarised): 93 s on 16 vCPUs (AMD EPYC).", "HSE06 single point (80 atoms, 4 k-points, spin-polarised, cell with vacuum): 4.3 h on 32 vCPUs (AMD EPYC).", "HSE06 single point, with its SCF unconverged, 4 runs (60 atoms, 6 k-points, spin-polarised, cell with vacuum): 12 to 43 min each on 16 vCPUs (AMD EPYC), summing to 97 min.", "Together these used 206 vCPU-hours.", "These runs were for 4 cuts of its faces together."]}}